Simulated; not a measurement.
{"formula": "Ta2N", "space_group": "P-31m", "property": "barrier to an atom's migration", "of": {"atom": "N", "mechanism": "vacancy", "path": "the easiest"}, "method": {"name": "r²SCAN in a supercell, on paths from nudged elastic bands in the learned potential PET-MAD", "program": "The DFT code, with UPET 0.3.1 and ASE 3.30 for the paths"}, "notes": ["The barrier is the least energy, above the lowest form of one isolated vacancy, at which the hops that were found join into an endless path. The energy to make the vacancy, its binding to other defects, and zero-point motion are left out.", "The supercell has 54 atoms and repeats every 9.2 Å, with the crystal's lattice held. The vacancy is neutral, since the crystal is a metal.", "The potential's own values and the size corrections come from structures that the learned potential PET-MAD relaxed and DFT didn't. The potential was trained on r²SCAN.", "Each energy has its own size correction, for the strain between the defect and its periodic copies, which the potential finds in a cell of 324 atoms.", "An element's sites are numbered in the order in which the structure lists them.", "Fixed settings of the search for hops, unless a run says otherwise: BFGS relaxes the defect's forms to 0.015 eV/Å or for 150 steps, whichever comes first. A band starts with 5 to 9 images between its ends, and has springs of 1 eV/Å² and the improved tangent. FIRE moves it to 0.3 eV/Å or for 25 steps, and then, with its top image climbing and looser limits for the others, to 0.04 eV/Å or for 80 steps. A band that passes a resting place is split there. A top image that hasn't settled is then moved on its own, by BFGS. A hop is given up if its ends relax to other places, if over 0.12 eV/Å is left on its top image, or if an atom jumps over 2.2 Å between images. In a larger cell BFGS relaxes each form and saddle to 0.01 eV/Å or for 110 steps, with a saddle kept from moving along its band. Any band still running 120 minutes into the search is stopped, and so is any relaxation at 180 minutes.", "Fixed settings of DFT's correction of a hop: it takes up to 10 quasi-Newton steps, which start from the potential's force constants and move no atom over 0.2 Å. They end once the next is predicted to change the energy by under 0.02 eV, or 0.06 after the last that is allowed, and that change is added. A saddle whose first forces reach 0.15 eV/Å (rms) is also tested by a step off it.", "The values leave out spin–orbit coupling."], "structure": {"cell": {"a": 5.292, "c": 4.928}, "sites": [["Ta", "6k", 0.3333, 0, 0.2466], ["N", "1a", 0, 0, 0], ["N", "2d", "1/3", "2/3", 0.5]], "relaxed_in": "r²SCAN", "starting_structure": "a calculated one from the Materials Project"}, "values": {"barrier_eV": 2.92, "path_crosses_the_crystal": "in the ab plane", "hops_calculated_in_DFT": [{"between": "N2 and N2", "length_Å": 3.06, "direction": "along ⟨1 −1 0⟩", "saddle_above_the_lowest_form_eV": 2.92}], "neighbours_of_the_moving_atom": {"at_the_limiting_saddle": "3 Ta at 1.94 to 2.03 Å", "nearest_other_atom_there": "Ta at 2.53 Å", "nearest_Ta_there_had_they_not_moved": "1.65 to 1.97 Å", "nearest_Ta_when_it_is_on_its_lattice_site": "6 at 2.16 Å"}, "size_correction_in_the_barrier_eV": -0.04, "by_the_learned_potential_alone": {"barrier_eV": 2.8, "energies_along_the_limiting_hop_without_size_correction_eV": [0.0, 0.47, 2.04, 2.83, 1.89, 2.83, 2.06, 0.48, 0.01], "limiting_hop_bows_by_Å": 1.1}}, "ground_state": {"method": "r²SCAN", "program": "dft", "energy_above_hull_meV_per_atom": 0, "magnetic_order": "none"}, "notes_on_the_results": {"notes": ["As the potential relaxes it, without DFT, the vacancy is lowest at N2. It is 0.40 eV higher at N1.", "In the potential, and before any correction for the cell's size, the limiting hop has a resting place on the way, 0.94 eV below the saddle.", "On the potential's vacancy and saddle, r²SCAN found forces of 0.23 eV/Å (rms). Relaxing them in r²SCAN moved atoms by up to 0.12 Å. That took 1 step for the vacancy and 2 steps for the saddle.", "Joining hops into one network in all three directions takes 3.64 eV, by a calculation that rests partly on structures which only the potential relaxed.", "In the supercell the potential has 2.83 eV for the saddle that limits its own easiest path, and on the same structures, with no atom moved, a second potential, PET-OMat, has 3.17 eV.", "The search follows a limited number of forms and hops, and can miss a lower path. Of 5 candidate hops, all were followed to a saddle, and 1 of those proved to be several hops in a row."]}, "run_times": {"this_property": ["The learned potential PET-MAD, relaxations and nudged elastic bands for a vacancy's hops (53 atoms, at least 5 paths, minima and saddles relaxed again with 323 atoms): 13 min on 16 vCPUs (Intel Xeon).", "The learned potential PET-MAD, finite-difference Hessian to precondition DFT's steps, 2 runs (53 atoms): 40 to 45 s each on 4 vCPUs (AMD EPYC).", "r²SCAN single point, 6 runs (53 atoms, 5×5×5 k-mesh): 39 s to 4.5 min each on 16 vCPUs, summing to 15 min.", "Together these used 7.6 vCPU-hours."]}}